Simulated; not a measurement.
{"formula": "K4AmF10", "space_group": "C2/m", "property": "band gap", "method": {"name": "HSE06, without phonons or spin–orbit coupling", "program": "our DFT code", "known_error": "We have no test on such magnets, and in our tests on four magnetic dioxides of actinides HSE06 missed the measured gap by 0.3 eV on average."}, "notes": ["Whether the gap is direct is judged in the zone of the magnetic cell, which is twice as large as the crystal's primitive cell and folds its bands.", "With americium this gap may depend on the code: in our one test, of its diiodide, VASP's was 0.4 eV narrower than our DFT code's.", "Spin–orbit coupling, which is left out, splits a partly filled f shell, and may change this gap markedly.", "The remaining notes are on the crystal's structure and ground state.", "Nearly all the compounds of Am from which the hull is built are copies of like elements' compounds, so a missing competing phase is likelier than usual.", "A partly filled 5f shell has several states in r²SCAN, and a calculation can end in one that is up to 0.1 eV per atom above the lowest, with another gap and another ranking of the magnetic orders. An order of the 5f electrons can distort a crystal far more here than it really does: in our tests it strained a cubic one by 3.5%. In our tests against measurement, r²SCAN bound trivalent americium too weakly, by about 0.8 eV for each Am atom, and tetravalent by 0.4. So it can make americium divalent where it really isn't.", "r²SCAN puts the filled 5f levels of americium too high and the empty ones too low, so the real gap may be much wider than r²SCAN's, as it was by 1.5 to 2 eV in our tests of three dioxides.", "r²SCAN can choose the wrong magnetic order, or give one to a crystal that really has none."], "caution": "The crystal's structure or ground state is in some doubt; see the notes after the results.", "structure": {"cell": {"a": 13.258, "b": 5.738, "c": 9.395, "beta": 133.26}, "sites": [["K", "4i", 0.2187, 0, 0.8301], ["K", "4i", 0.3923, 0, 0.5915], ["Am", "2a", 0, 0, 0], ["F", "4h", 0, 0.1746, 0.5], ["F", "8j", 0.0796, 0.2173, 0.9058], ["F", "8j", 0.1667, 0.2149, 0.2495]], "relaxed_in": "r²SCAN", "starting_structure": "a guess, made by putting other elements into another crystal's structure, with its cell estimated from like compounds, by learned potentials and a fit to DFT's volumes"}, "values": {"band_gap_eV": 2.58, "gap_type": "direct", "least_direct_gap_eV": 2.58, "band_gap_with_spin_orbit_eV": null}, "ground_state": {"method": "r²SCAN", "program": "our DFT code", "energy_above_hull_meV_per_atom": 18, "band_gap_eV": 1.06, "band_gap_with_spin_orbit_eV": 0.99, "magnetic_order": "antiferromagnetic", "kind_of_order_is_decided_in_this_method": false}, "notes_on_the_results": {"notes": ["HSE06 with spin–orbit coupling isn't set up here for magnets. The change that the coupling makes in r²SCAN would leave a gap of 2.51 eV, but what it does to this partly filled shell there needn't hold in HSE06.", "The remaining notes are on the crystal's structure and ground state.", "The crystal's relaxation began in space group I4/m with 15 atoms in the primitive cell, and didn't keep that symmetry.", "The ground state's moments on americium are the spins alone, without the orbital moments that spin–orbit coupling brings. The real moments on americium, and their order, may be quite different, or they may vanish.", "The magnetic order is undecided, since the lowest states are too close to rank with confidence."]}, "run_times": {"this_property": ["Our DFT code, HSE06 single point with band energies, 2 runs (30 atoms, 18 k-points, bands at 6 k-points, spin-polarised): 17 to 22 min each on 32 vCPUs (Intel Xeon).", "Our DFT code, PBEsol+U single point (30 atoms, 6 k-points, spin-polarised): 1.9 min on 4 vCPUs (Intel Xeon).", "Our DFT code, PBEsol+U single point (30 atoms, 6 k-points, spin-polarised): 1.7 min on 16 vCPUs (Intel Xeon).", "Our DFT code, PBEsol+U search for the lowest filling of the orbitals (30 atoms, 6 k-points, spin-polarised, light settings): 3.8 min on 4 vCPUs (Intel Xeon).", "Together these used 22 vCPU-hours."]}}